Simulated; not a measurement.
{"formula": "Cs2LaU3O12", "space_group": "R-3m", "property": "electric field gradients and quadrupole couplings", "method": {"name": "r²SCAN", "program": "dft", "known_error": "In our tests on 74 crystals, none a known magnet or with a U, 83 quadrupole couplings lay typically 10% from the measured ones, but small ones can be far off, and in four salts with nearly degenerate d orbitals Fe's Mössbauer splittings were mostly 1.6 to 3 times too large."}, "notes": ["The gradients are for atoms at rest. Vzz is the tensor's principal value of largest size. A coupling is the size of eQVzz/h, for the isotope's tabulated quadrupole moment Q (Stone, IAEA, INDC(NDS)-0833, 2021). A site's number counts its element's sites in the structure's order.", "Spin–orbit coupling is left out, which can move the gradients at and beside U. In our tests it moved some heavy elements' by next to nothing, and Bi's in Bi₂Se₃ by over half.", "The gradients are those of the magnetic state, whose order, uneven filling of the orbitals or slight distortion can give a site a gradient or an asymmetry that the structure's symmetry forbids. Where it makes a site's atoms differ, the largest is given. An NQR line leaves out the hyperfine field of that order, which would split it.", "The remaining notes are on the crystal's structure and ground state.", "Without a U, r²SCAN can turn an insulating oxide or halide with moments into a metal.", "r²SCAN can give a metal moments that are too large, or that the real one lacks, and can choose the wrong order."], "caution": "Some of these results are doubtful; see the notes after them.", "values": {"sites": {"Cs": {"Vzz_1e21_V_per_m2": 0.02}, "La": {"Vzz_1e21_V_per_m2": 11.2, "asymmetry": 0.0, "Vzz_axis": "along c", "isotope": "139La", "quadrupole_coupling_size_MHz": 56.0, "highest_NQR_line_MHz": 12.0}, "U": {"Vzz_1e21_V_per_m2": null}, "O1": {"Vzz_1e21_V_per_m2": 1.48, "asymmetry": 0.93, "isotope": "17O", "quadrupole_coupling_size_MHz": 0.916, "highest_NQR_line_MHz": 0.245}, "O2": {"Vzz_1e21_V_per_m2": 3.52, "asymmetry": 0.16, "isotope": "17O", "quadrupole_coupling_size_MHz": 2.18, "highest_NQR_line_MHz": 0.65}}}, "structure": {"cell": {"a": 8.127, "c": 19.088}, "sites": [["Cs", "6c", 0, 0, 0.3844], ["La", "3a", 0, 0, 0], ["U", "9d", 0.5, 0, 0.5], ["O", "18h", 0.1258, 0.8742, 0.176], ["O", "18h", 0.1469, 0.8531, 0.9344]], "relaxed_in": "r²SCAN", "starting_structure": "a calculated one from the Alexandria database"}, "ground_state": {"method": "r²SCAN", "program": "dft", "energy_above_hull_meV_per_atom": 81, "magnetic_order": "ferromagnetic", "kind_of_order_is_decided_in_this_method": false}, "notes_on_the_results": {"notes": ["In 10²¹ V/m², Vzz comes out as +62.3 (asymmetry 0.25) at U. That isn't given as a value, since the f shell may be partly filled, and this calculation can't be relied on for which of its orbitals are filled.", "At Cs, O1 and O2, a coarser mesh of k-points may change the gradient by up to a quarter, or by 0.04 × 10²¹ V/m² where it is small.", "At Cs the asymmetry comes out as 0.00, and 133Cs's coupling and highest NQR line as 0.002 and 0.0004 MHz. Only Vzz is given as a value, and it shows only that the gradient is near zero, since in a metal so small a one may be mostly the k-mesh's noise.", "Where the asymmetry is near 1, Vzz's sign and axis say little.", "The remaining notes are on the crystal's structure and ground state.", "The magnetic order is undecided, since the lowest states are too close to rank with confidence.", "The ground state's Fermi level lies about 0.2 eV below a gap of about 2.1 eV, with 1 hole between them for every 18 atoms.", "The moments vanish in a run with spin–orbit coupling, so the magnetic order that is given may exist only without it."]}, "run_times": {"this_property": ["r²SCAN single point with electric field gradients, 2 runs (18 atoms, spin-polarised): 66 s (7×7×7 k-mesh) and 2.0 min (8×8×8 k-mesh) on 16 vCPUs (Intel Xeon)."]}}